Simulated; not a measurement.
{"formula": "ZnMn2S4", "space_group": "Fd-3m", "property": "surface energy and work function", "of": {"face": "(1 1 0)", "terminations": ["half a plane of S, with Mn at 0.11 Å beneath it as cut", "half a plane of S, with ZnMnS2 at 1.67 Å beneath it as cut"]}, "method": {"name": "r²SCAN on a slab", "program": "dft", "known_error": "In our r²SCAN tests on four faces of Fe and Ni, work functions were 0.25 to 1.0 eV too low, and Fe's mean surface energy matched measurement; other magnets' are untested."}, "notes": ["The slab was started in the crystal's magnetic order, and no other was tried at the face.", "The surface stress is rough: in our test on one face of a metal, it went from 0.8 to 1.9 N/m with the mesh and the thickness.", "The moments are sizes, for each element's outermost atoms, however deep those lie. Each is within a sphere whose radius is about 0.4 of its atom's shortest bond, so a change in that bond at the face changes the value by that alone.", "The cut leaves half of one plane on each side, and a face that ends in a whole plane can have very different values.", "The cut breaks 9.7 Mn–S (2.45 Å) and 4.1 Zn–S (2.33 Å) bonds per nm², for the two new faces together.", "The slab's two sides differ, so its energy and stress are their means, and any pair of numbers is in the order of the terminations.", "The slab is bare and stoichiometric. A learned potential (PET-OMat) chose its cut and starting positions, from which r²SCAN relaxed it, with its middle held. A reconstruction may have been missed, and no other thickness was tried.", "The remaining notes are on the crystal's structure and ground state.", "Without a U, r²SCAN can turn an insulating sulfide or selenide with moments into a metal, as r²SCAN did GaV₄S₈ in our tests, though most such metals had no gap in HSE06 either.", "r²SCAN can give a metal moments that are too large, or that the real one lacks, and can choose the wrong order."], "caution": "The crystal's structure or ground state is in some doubt; see the notes after the results.", "structure": {"origin_choice": 2, "cell": {"a": 10.114}, "sites": [["Zn", "8a", 0.125, 0.125, 0.125], ["Mn", "16d", 0.5, 0.5, 0.5], ["S", "32e", 0.2579, 0.2579, 0.2579]], "relaxed_in": "r²SCAN", "starting_structure": "a calculated one from the Materials Project", "slab": {"atoms": 42, "thickness_A": 10.7, "surface_cell": {"a": 7.15, "b": 10.11, "gamma": 90.0}}}, "values": {"mean_surface_energy_J_per_m2": 0.74, "work_function_eV": [5.06, 5.78], "mean_tensile_surface_stress_averaged_over_directions_N_per_m": -0.1, "outer_atoms_move_out_from_slab_middle_A": [{"S": 0.17}, {"S": -0.21}], "moment_within_spheres_of_topmost_atoms_μB": [{"Mn": {"least": 3.73, "greatest": 4.04}}, {"Mn": 3.53}], "their_moment_within_spheres_in_the_crystal_μB": [{"Mn": 3.83}, {"Mn": 3.83}]}, "ground_state": {"method": "r²SCAN", "program": "dft", "energy_above_hull_meV_per_atom": 39, "magnetic_order": "ferromagnetic"}, "notes_on_the_results": {"notes": ["Another cut of this face gives 0.66 J/m², as the mean of its two sides.", "The remaining notes are on the crystal's structure and ground state.", "The Mn ions lie on a symmetry axis and, by a rough count from the net moment, may have their d level partly filled, and no run started from a Jahn–Teller distortion that alternates from ion to ion. So r²SCAN could have missed a gap that needs such a distortion, or an order of the orbitals or charges."]}, "run_times": {"this_property": ["The learned potential PET-OMat, first guess at the structure, which DFT may not use (14 atoms): 11 s on 4 vCPUs (Intel Xeon).", "The learned potential PET-OMat, screening and relaxations of candidate slabs, 4 runs: from 86 s (at most 96 atoms, 1 face) to 4.3 min (at most 96 atoms, 7 faces) on 16 vCPUs (AMD EPYC), summing to 10 min.", "r²SCAN relaxation in a fixed cell, 5 runs (spin-polarised, cell with vacuum): from 52 s (28 atoms, 36 k-points, 5 steps) to 2.8 min (42 atoms, 24 k-points, 5 steps) on 16 vCPUs (AMD EPYC), summing to 9.6 min.", "r²SCAN single point, 9 runs (spin-polarised): from 33 s (28 atoms, 64 k-points, cell with vacuum) to 3.3 min (28 atoms, 480 k-points) on 16 vCPUs (AMD EPYC), summing to 16 min.", "Together these used 9.5 vCPU-hours.", "These runs were for 5 cuts of its faces together."]}}